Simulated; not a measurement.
{"formula": "BaSnAs2", "space_group": "I-42d", "property": "relaxed structure and formation energy", "method": {"name": "r²SCAN+rVV10", "program": "dft"}, "notes": ["A learned potential took the relaxation's first steps, and DFT finished it. No distortion of lower symmetry was looked for, except any that an order of spins or orbitals brings, so the crystal may be unstable against one.", "The values with spin–orbit coupling rest on a further run, with no atom moved. All the others leave it out.", "The hull is built from a list of measured and predicted phases of these elements, in the same method. Most of those were relaxed by a learned potential and then loosely by DFT, which in a few left the potential's cell as it was.", "The formation energy is relative to bcc Ba, grey Sn and grey As."], "caution": "Some of these results are doubtful; see the notes after them.", "values": {"formation_energy_eV_per_atom": -0.745, "energy_above_hull_meV_per_atom": 51, "cohesive_energy_eV_per_atom": 3.7, "band_gap_eV": 0.64, "gap_is_direct": false, "least_direct_gap_eV": 0.73, "density_g_per_cm3": 5.42, "volume_Å3_per_atom": 31.09, "magnetic_order": "none", "formation_energy_with_spin_orbit_eV_per_atom": -0.744, "band_gap_with_spin_orbit_eV": 0.62, "least_direct_gap_with_spin_orbit_eV": 0.72, "dimensions_of_bonding": 3, "is_polar": false, "nearest_neighbours_Å": {"Sn–As": 2.59, "Ba–As": 3.29}, "neighbours": {"Ba": "8 As (4 at 3.29 and 4 at 3.95 Å) [distorted BaAs₈ triangular dodecahedron]", "Sn": "4 As at 2.59 Å [SnAs₄, with angles of 99 and 132°]", "As": "2 Sn at 2.59 Å (115° apart) and 4 Ba (2 at 3.29 and 2 at 3.95 Å)"}, "lowest_mixture_of_other_formulas": [{"formula": "BaSn2As2", "space_group": "R-3m", "share_of_atoms": 0.469, "formation_energy_eV_per_atom": -0.662, "structure_is_by_analogy": true}, {"formula": "Ba3Sn2As4", "space_group": "P2_1/c", "share_of_atoms": 0.281, "formation_energy_eV_per_atom": -1.022, "structure_is_from": "the Materials Project"}, {"formula": "BaAs3", "space_group": "C2/m", "share_of_atoms": 0.25, "formation_energy_eV_per_atom": -0.795, "structure_is_from": "the Materials Project"}], "energy_above_that_mixture_meV_per_atom": 51}, "structure": {"cell": {"a": 7.686, "c": 8.42}, "sites": [["Ba", "4a", 0, 0, 0], ["Sn", "4b", 0, 0, 0.5], ["As", "8d", 0.3195, 0.25, 0.125]], "relaxed_in": "r²SCAN+rVV10", "before_relaxation": {"source": "a calculated one from the Alexandria database", "space_group": "I-42d", "cell": {"a": 7.775, "c": 8.648}, "sites": [["Ba", "4a", 0, 0, 0], ["Sn", "4b", 0, 0, 0.5], ["As", "8d", 0.3193, 0.25, 0.125]]}}, "notes_on_the_results": {"notes": ["With a gap as narrow as this crystal's, r²SCAN+rVV10 can put the wrong valley lowest, as it does in Ge.", "Through its 8 As, Ba shares faces with 4 Ba, edges with 6 Sn, and corners with 12 Ba and 4 Sn. Through its 4 As, Sn shares edges with 6 Ba, and corners with 4 Ba and 4 Sn (Sn–As–Sn 115°).", "Another structure of this formula, one from Alexandria in space group C2/c, lies 44 meV per atom below the crystal. That structure has a formation energy of −0.789 eV per atom and 31.4 Å³ per atom, and is listed with 32 atoms in its primitive cell. On its own mesh of k-points, that structure's gap is 1.1 eV in r²SCAN+rVV10.", "No moments survive from a start with parallel spins.", "The band gap is indirect, from Γ to a point near k = (0.64, 0, 0). The least direct gap lies at Γ. Here k is in the reciprocal axes of the conventional cell.", "At its size, the gap in r²SCAN+rVV10 is typically 20 to 40% too narrow, by our tests, and can be under half the real one."], "on_the_method": {"known_error": "On compounds with a large volume per atom in our tests, it missed measured formation enthalpies by 0.06 eV per atom and volumes by 1.7% on average. Its competing phases and elements may have used any of our builds. Put on one zero, their energies agreed within 0.13 meV per atom in nine of ten, but about one magnetic run in fifty ended in another state."}}, "run_times": {"relaxation_and_ground_state": ["The learned potential PET-MAD, first guess at the structure, which DFT may not use (8 atoms): 18 s on 4 vCPUs (AMD EPYC).", "r²SCAN+rVV10 single point, 3 runs (8 atoms): from 9 s (75 k-points) to 14 s (192 k-points) on 4 vCPUs (AMD EPYC), summing to 34 s.", "r²SCAN+rVV10 relaxation (8 atoms, 72 k-points, 6 steps): 20 s on 4 vCPUs (AMD EPYC).", "r²SCAN+rVV10 single point with band energies, 3 runs (8 atoms, 5×5×5 k-mesh): from 11 s (bands at 14 k-points) to 23 s (bands at 59 k-points) on 4 vCPUs (AMD EPYC), summing to 47 s.", "r²SCAN+rVV10+SOC single point with band energies (8 atoms, 75 k-points, bands at 10 k-points): 12 s on 16 vCPUs (AMD EPYC).", "Together these used 11 vCPU-minutes."]}}